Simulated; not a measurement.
{"material": "amorphous W₅₈Al₂₁Zr₂₁", "family": "amorphous metals", "design": {"base": "W", "second": "Zr", "second_percent": 21, "third": "Al", "third_percent": 21, "fourth": null, "fourth_percent": 0}, "nominal_atomic_percent": {"Al": 21.0, "W": 58.0, "Zr": 21.0}, "method": "The learned potential PET-MAD-S 1.6 cooled 6 melts of about 100 atoms (starting temperature 3100 to 3300 K) at 34 to 36 K/ps, with its pressure corrected to DFT's, to 45% of their starting temperature, and then to 300 K in a few ps. r²SCAN then relaxed each glass's atoms and volume at 0 K. So fast a quench leaves more disorder than a real glass has, and the composition may really crystallise or unmix. VASP then calculated the cells in r²SCAN at one k-point, without spin. A cell counts as relaxed if no force is over 0.15 eV/Å. For the moduli, our DFT code relaxed the atoms of each cell further, to a tolerance of 0.01 eV/Å, in r²SCAN at one k-point, at VASP's volume and with spin treated as in VASP. In the cells that gave moduli, no atom moved by more than 0.05 Å. Our DFT code then relaxed the atoms again under each of six strains, at ±1%. A cell gives no moduli if an atom then moves by over 0.15 Å. The cells that stay elastic may be stiffer than the others. A standard error from two or three cells can be far too small. One k-point is coarse for a metal, so a finer mesh could move the moduli either way. The moduli are Voigt's averages, an upper bound. Neighbours are counted within the mean of their solid-angle shells, and their means are over the atoms. The mean bond length averages each kind of bond's median. The formation energy is from the elements' crystals and molecules, whose runs had their own cutoff and k-meshes, with no correction.", "check_against_measurements": {"summary": "Against measurements on amorphous metals, this method's mean error, and its root-mean-square error in a change, were: density 3% high and 9% (31 cases); Young's modulus 9% low and 17% (58 cases, and 2 with no value). Over amorphous materials of all sorts, they were 1% high and 2% for 50 bond lengths, and 1% high and 13% for 53 coordination numbers. No formation energy or thermal conductivity was compared. Magnetisations were compared almost only for alloys rich in Fe, Co and Ni. The spins start parallel, so a dilute alloy can keep a moment here and really be no ferromagnet, as Co₄₅Y₅₅ did, with 0.12 T. Moduli for which DFT relaxed the atoms under strain, as here, weren't compared with measurements. In those that were, a learned potential proposed how the atoms shift, which relaxes them less fully, and so gives stiffer values. So this record's method is probably further below measured moduli, on average, than that comparison shows.", "properties": {"density": {"bar": "missed, with an error in a change of 9%, against a bar of 5.5% and 80% for predicting no change", "least_change_taken_as_resolved": "10%"}, "Young's modulus": {"bar": "unchecked", "least_change_taken_as_resolved": "22%"}}}, "density_g_per_cm3": {"mean": 12.406, "standard_error": 0.024, "cells": 6}, "youngs_modulus_gpa": {"mean": 139.613, "standard_error": 2.312, "cells": 3}, "mean_coordination": {"mean": 12.463, "standard_error": 0.032, "cells": 6}, "mean_bond_length_angstrom": {"mean": 2.926, "standard_error": 0.003, "cells": 6}, "formation_energy_ev_per_atom": {"mean": 0.149, "standard_error": 0.006, "cells": 6}, "reuss_lower_bound_on_youngs_modulus_gpa": 134.604, "neighbours": {"Al": {"Al": {"number": 1.778, "median_distance_angstrom": 2.761}, "W": {"number": 5.976, "median_distance_angstrom": 2.779}, "Zr": {"number": 3.516, "median_distance_angstrom": 2.997}}, "W": {"Al": {"number": 2.164, "median_distance_angstrom": 2.779}, "W": {"number": 7.506, "median_distance_angstrom": 2.838}, "Zr": {"number": 2.733, "median_distance_angstrom": 3.089}}, "Zr": {"Al": {"number": 3.516, "median_distance_angstrom": 2.997}, "W": {"number": 7.548, "median_distance_angstrom": 3.089}, "Zr": {"number": 2.762, "median_distance_angstrom": 3.26}}}, "notes_on_the_results": {"remarks": ["Cell 1 gave no elastic constants. An atom moved by over 0.15 Å under a strain of 1%, which doesn't count as elastic.", "Cell 2 gave no elastic constants. An atom moved by over 0.15 Å under a strain of 1%, which doesn't count as elastic.", "Cell 5 gave no elastic constants. An atom moved by over 0.15 Å under a strain of 1%, which doesn't count as elastic."]}, "run_times": ["tight r²SCAN relaxation in our DFT code, 6 runs (96 to 104 atoms): 22 to 65 s each on 16 vCPUs (AMD EPYC, Intel Xeon).", "r²SCAN relaxations in our DFT code at a strain of each sign, 23 runs (96 to 104 atoms): 40 to 197 s each on 16 vCPUs (AMD EPYC, Intel Xeon)."]}